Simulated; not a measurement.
{"material": "amorphous SiO₂/largely crystalline HfO₂ with an oxide layer of 75% Sc and 25% Gd", "family": "dipole layers between amorphous silica and largely crystalline hafnia", "design": {"dopant": "Sc", "codopant": "Gd", "share": 25}, "added_cations_1e14_per_cm2": {"Gd": 1.81, "Sc": 5.44}, "method": "Learned potentials made this structure. NEP89 quenched the two films, and PET-MAD relaxed them, and then, with every mass set to 25 u, melted the middle of the stack at 5000 K, held it at 3200 K for 4.5 ps, cooled it to 1400 K in 9 ps and then to 100 K, and relaxed it. r²SCAN in VASP at 420 eV (PAW, Γ point, dipole correction) then relaxed it for up to 12 steps, towards 0.12 eV/Å. Atoms tagged 0 stayed where the potentials put them, and those tagged 2 moved as one body. A threshold shift is the vacuum step of a blank, which is the same stack with a layer of HfO₂, less this stack's. The learned potential is poor for open 4f shells, so it melted Y in place of Gd, and only the DFT relaxation tells the two apart. There Gd is trivalent, with its 4f electrons held in the core, so their levels are left out of the gap. Our DFT code has no PAW file of Eu, Gd or Yb with 4f in the core, so VASP calculated these cells. The undoped ones are our DFT code's.", "check_against_measurements": "This method missed its check: for six elements, differences between mean shifts were 0.32 V off, where 0.25 was allowed and predicting no change gives 0.44. That supports a large change's direction, and not its size. The other quantities are unchecked. Measured with Gd alone, in other stacks: about −0.35 V from a cap of unknown dose, though +0.11 V without the gate's silicon overlayer (Caraveo-Frescas et al., Applied Physics Letters, 2012). Measured with Sc alone, in other stacks: −0.05 V for a whole film of its oxide, with fixed charge taken out (Adachi et al., ECS Transactions 11(4), 157, 2007).", "limits": "There is no silicon channel, gate metal or fixed charge, and the layer was put at the interface by hand. The potentials have no explicit long-range electrostatics. PET-MAD's energies favour large dipoles more than r²SCAN's do, so it probably exaggerates differences between layers. The slab's free faces can set its gap. The melt's height is fixed by an assumed volume for each oxide, which the added thickness mostly repeats.", "note": "This is one small glass. Its step scatters from glass to glass by 0.6 to 1.2 V, depending on the layer, so only the mean of many is a prediction. A state's shares are of its weight inside VASP's PAW spheres, and another division would give other shares.", "zero_of_the_shifts": "The blank only adds HfO₂ to HfO₂, which should shift nothing, yet its vacuum step lies 0.26 ± 0.05 V from that of the stack with no layer, for an unknown cause. So the zero of these shifts is unsure by about that much, and those from the blank were mostly more negative than the measured ones.", "threshold_shift_of_all_cells_V": {"mean": -0.302, "standard_error": 0.073, "cells": 128, "mean_from_the_stack_with_no_layer": -0.037}, "r2SCAN": {"vacuum_step_hafnia_less_silica_eV": -2.027, "slab_gap_eV": 4.061, "highest_filled_state_shares": {"O": 0.94, "Si": 0.0, "Hf": 0.03, "Gd": 0.01, "Sc": 0.02}, "lowest_empty_state_shares": {"O": 0.15, "Si": 0.0, "Hf": 0.85, "Gd": 0.0, "Sc": 0.0}, "threshold_shift_V": 0.121, "largest_force_left_eV_per_angstrom": 0.991, "dopants": {"Gd": {"effective_coordination_number": 6.3, "oxygen_bond_angstrom": 2.352, "share_of_its_oxygens_on_Si": 0.5, "share_of_its_oxygens_on_Hf": 0.57}, "Sc": {"effective_coordination_number": 5.19, "oxygen_bond_angstrom": 2.104, "share_of_its_oxygens_on_Si": 0.42, "share_of_its_oxygens_on_Hf": 0.58}}, "Si_O_Si_bridges": 42, "oxygens_on_one_Si": 12, "O_O_bonds": 0}, "structure_from_the_learned_potentials": {"cell_angstrom": [10.5, 10.5, 29.0], "elements": "O O O O O Si O Si O O O O Si O Si O Si O Si O O O O Si O Si Si Si O Si O O O Si O Si Si O Si Si O O Si O O Si O Si O O O O O O O Si Si O O O O Si O O O O O O Si O O Si O Hf O O O O Hf Hf O O Hf O O Hf O O Hf O Hf O O O O O Hf O Hf O O O O O O O Hf O O O Hf Hf Hf O O Hf O Hf Hf O O O Hf Hf Hf O O O O O O Hf Hf Hf O O Hf O O O O O O Hf Gd O Sc Sc O O O O O Sc O Sc O O O O Sc O Gd Sc", "tags": "00010111010101100110000000010110111000000010110111001100010111111011110112222121121122112121222212112222122121122112121222111122211211121111121211111111111111111111", "positions_angstrom": [[1.98, 3.914, 8.105], [7.871, 2.614, 8.223], [5.545, 5.747, 6.727], [5.526, 8.086, 10.593], [4.013, 0.08, 6.147], [3.3, 1.73, 11.636], [3.008, 5.152, 10.325], [1.441, 6.024, 14.248], [9.98, 6.447, 5.345], [9.742, 2.859, 13.09], [4.756, 4.007, 8.495], [4.331, 0.464, 12.034], [0.583, 4.335, 8.835], [7.255, 9.764, 9.664], [2.673, 8.258, 11.688], [0.914, 9.46, 9.085], [7.845, 2.907, 6.608], [2.559, 2.455, 12.857], [2.197, 10.335, 9.672], [8.814, 4.104, 6.087], [8.344, 1.584, 5.773], [6.611, 7.559, 8.404], [1.002, 4.284, 5.692], [5.262, 9.753, 6.763], [1.362, 9.98, 6.571], [8.335, 0.04, 6.295], [10.143, 5.045, 6.186], [8.019, 10.483, 10.872], [5.351, 8.254, 6.14], [5.349, 6.81, 11.559], [8.743, 9.6, 11.982], [2.798, 0.661, 8.399], [8.934, 5.469, 12.655], [5.727, 0.801, 12.801], [5.26, 4.724, 19.578], [9.176, 7.733, 5.984], [5.084, 4.227, 6.925], [10.095, 8.07, 7.281], [2.203, 3.553, 6.517], [0.196, 9.522, 7.636], [6.27, 3.27, 6.357], [4.989, 9.603, 8.35], [5.875, 3.433, 14.224], [9.394, 0.018, 7.55], [8.985, 1.079, 10.18], [4.36, 4.298, 10.076], [2.123, 1.965, 6.212], [1.724, 5.69, 11.149], [6.98, 0.95, 11.744], [5.418, 5.352, 10.799], [6.756, 10.362, 6.634], [8.835, 9.25, 5.366], [1.552, 7.28, 11.023], [6.461, 10.461, 13.995], [10.26, 2.956, 9.008], [2.582, 0.539, 6.799], [6.294, 7.138, 6.857], [3.073, 9.204, 10.431], [7.734, 7.048, 6.176], [3.89, 7.259, 12.212], [8.336, 3.497, 10.898], [8.62, 3.913, 12.507], [6.45, 6.924, 12.731], [1.738, 5.401, 12.743], [2.092, 1.032, 10.762], [10.331, 5.324, 7.788], [4.151, 2.831, 10.743], [0.542, 4.986, 10.307], [8.803, 2.58, 9.607], [4.954, 4.768, 14.078], [3.7, 4.014, 6.109], [6.054, 8.784, 9.28], [1.496, 4.616, 15.084], [1.764, 7.272, 22.127], [5.262, 0.588, 23.655], [0.014, 0.902, 21.828], [5.261, 3.396, 23.592], [6.977, 2.183, 18.048], [8.765, 2.021, 22.122], [5.296, 0.948, 18.276], [1.672, 9.975, 19.179], [1.762, 0.589, 23.65], [3.586, 3.463, 19.521], [5.276, 2.22, 19.972], [5.265, 8.649, 23.601], [5.265, 7.273, 22.131], [5.275, 7.559, 19.91], [5.246, 10.068, 19.749], [3.515, 9.937, 23.226], [2.938, 4.785, 18.188], [0.016, 9.939, 23.224], [2.517, 7.02, 15.054], [3.513, 0.903, 21.834], [8.764, 5.836, 23.652], [5.259, 5.835, 23.654], [7.018, 8.681, 21.649], [1.95, 0.888, 17.296], [0.014, 6.155, 21.832], [8.57, 0.963, 17.812], [3.444, 7.53, 17.982], [1.762, 5.835, 23.648], [3.513, 6.156, 21.832], [1.76, 3.396, 23.587], [7.013, 6.156, 21.839], [6.79, 10.101, 17.703], [3.507, 3.425, 21.637], [0.011, 4.685, 23.217], [3.761, 10.151, 17.635], [0.013, 8.676, 21.646], [8.729, 2.174, 19.917], [10.404, 3.276, 19.475], [3.51, 4.686, 23.218], [5.262, 2.021, 22.125], [0.044, 1.723, 17.967], [1.769, 7.445, 19.986], [7.015, 9.939, 23.23], [4.87, 5.846, 16.446], [1.762, 2.021, 22.119], [7.006, 8.883, 19.461], [1.767, 8.647, 23.596], [8.762, 3.397, 23.591], [0.009, 3.427, 21.634], [0.664, 9.195, 14.404], [5.506, 6.218, 18.215], [0.069, 8.808, 19.539], [8.457, 0.611, 15.939], [7.012, 3.43, 21.639], [7.014, 0.906, 21.841], [8.765, 8.648, 23.604], [0.127, 4.926, 18.304], [5.299, 2.268, 13.277], [7.012, 4.686, 23.223], [7.048, 3.606, 19.516], [3.495, 8.919, 19.455], [8.764, 7.504, 20.044], [8.768, 0.59, 23.652], [8.865, 6.125, 18.533], [1.757, 2.603, 19.985], [8.776, 4.693, 19.938], [7.229, 5.004, 17.995], [2.112, 2.116, 15.827], [3.522, 8.679, 21.645], [10.44, 7.511, 18.01], [8.765, 7.275, 22.132], [3.594, 3.993, 15.961], [2.017, 9.013, 12.953], [7.149, 9.258, 15.543], [5.612, 6.661, 14.638], [9.121, 9.107, 14.469], [8.906, 9.922, 19.154], [3.622, 2.158, 17.964], [7.403, 3.565, 13.624], [1.65, 9.693, 16.135], [3.41, 8.468, 16.153], [0.153, 7.049, 14.181], [1.67, 6.329, 18.232], [5.528, 2.952, 15.74], [7.156, 7.476, 18.056], [0.384, 0.635, 14.064], [5.192, 8.526, 15.465], [8.569, 7.263, 13.411], [7.462, 7.239, 15.093], [8.746, 0.754, 13.661], [1.084, 2.596, 14.037]]}, "structure_after_r2SCAN": {"cell_angstrom": [10.5, 10.5, 29.0], "elements": "O O O O O Si O Si O O O O Si O Si O Si O Si O O O O Si O Si Si Si O Si O O O Si O Si Si O Si Si O O Si O O Si O Si O O O O O O O Si Si O O O O Si O O O O O O Si O O Si O Hf O O O O Hf Hf O O Hf O O Hf O O Hf O Hf O O O O O Hf O Hf O O O O O O O Hf O O O Hf Hf Hf O O Hf O Hf Hf O O O Hf Hf Hf O O O O O O Hf Hf Hf O O Hf O O O O O O Hf Gd O Sc Sc O O O O O Sc O Sc O O O O Sc O Gd Sc", "tags": "00010111010101100110000000010110111000000010110111001100010111111011110112222121121122112121222212112222122121122112121222111122211211121111121211111111111111111111", "positions_angstrom": [[1.98, 3.914, 8.105], [7.871, 2.614, 8.223], [5.545, 5.747, 6.727], [5.574, 8.286, 10.556], [4.013, 0.08, 6.147], [3.203, 1.928, 11.58], [3.043, 5.196, 10.324], [1.177, 6.183, 14.102], [9.98, 6.447, 5.345], [9.502, 3.081, 12.911], [4.756, 4.007, 8.495], [4.107, 0.698, 12.303], [0.583, 4.335, 8.835], [7.503, 9.67, 9.337], [2.775, 8.329, 11.767], [0.914, 9.46, 9.085], [7.845, 2.907, 6.608], [2.483, 2.885, 12.641], [2.16, 10.404, 9.69], [8.814, 4.104, 6.087], [8.344, 1.584, 5.773], [6.611, 7.559, 8.404], [1.002, 4.284, 5.692], [5.262, 9.753, 6.763], [1.362, 9.98, 6.571], [8.335, 0.04, 6.295], [10.143, 5.045, 6.186], [8.034, 10.334, 10.682], [5.351, 8.254, 6.14], [5.42, 6.913, 11.381], [8.758, 9.399, 11.763], [2.798, 0.661, 8.399], [9.082, 5.726, 12.284], [5.703, 0.763, 12.668], [5.303, 5.428, 18.902], [9.176, 7.733, 5.984], [5.084, 4.227, 6.925], [10.095, 8.07, 7.281], [2.203, 3.553, 6.517], [0.196, 9.522, 7.636], [6.27, 3.27, 6.357], [4.989, 9.603, 8.35], [5.906, 3.537, 13.986], [9.394, 0.018, 7.55], [8.908, 1.164, 10.34], [4.392, 4.354, 10.034], [2.123, 1.965, 6.212], [1.762, 5.803, 11.093], [6.692, 0.474, 11.396], [5.463, 5.466, 10.629], [6.756, 10.362, 6.634], [8.835, 9.25, 5.366], [1.668, 7.413, 10.979], [6.432, 10.52, 13.908], [10.26, 2.956, 9.008], [2.582, 0.539, 6.799], [6.294, 7.138, 6.857], [3.082, 9.396, 10.579], [7.734, 7.048, 6.176], [4.014, 7.306, 12.149], [8.195, 3.644, 10.777], [8.517, 4.24, 12.333], [6.598, 6.977, 12.458], [1.801, 5.619, 12.7], [2.03, 1.18, 10.707], [10.331, 5.324, 7.788], [4.239, 2.88, 10.709], [0.581, 5.063, 10.279], [8.769, 2.631, 9.606], [4.82, 4.721, 13.721], [3.7, 4.014, 6.109], [6.133, 8.843, 9.194], [0.965, 4.732, 14.783], [1.874, 7.974, 21.397], [5.372, 1.292, 22.925], [0.124, 1.605, 21.099], [5.371, 4.099, 22.863], [7.159, 2.927, 17.342], [8.875, 2.724, 21.392], [5.441, 1.74, 17.268], [1.839, 10.614, 18.569], [1.872, 1.292, 22.92], [3.676, 4.081, 18.854], [5.409, 2.904, 19.176], [5.375, 9.352, 22.871], [5.375, 7.976, 21.402], [5.389, 8.27, 19.245], [5.344, 10.775, 18.853], [3.625, 10.64, 22.496], [2.824, 5.281, 17.576], [0.126, 10.642, 22.495], [2.209, 6.96, 15.207], [3.623, 1.606, 21.105], [8.874, 6.539, 22.922], [5.369, 6.538, 22.925], [7.128, 9.384, 20.92], [2.033, 1.305, 16.821], [0.124, 6.858, 21.103], [8.757, 1.686, 17.229], [3.633, 8.095, 17.269], [1.872, 6.538, 22.918], [3.623, 6.859, 21.102], [1.87, 4.099, 22.858], [7.123, 6.86, 21.11], [6.995, 10.85, 16.954], [3.617, 4.128, 20.908], [0.121, 5.388, 22.487], [3.897, 10.695, 16.749], [0.123, 9.379, 20.917], [8.845, 2.888, 19.228], [10.534, 3.983, 18.774], [3.62, 5.388, 22.489], [5.372, 2.724, 21.396], [0.223, 2.374, 17.448], [1.874, 8.129, 19.261], [7.125, 10.642, 22.501], [4.907, 5.86, 16.018], [1.872, 2.724, 21.389], [7.096, 9.654, 18.749], [1.877, 9.35, 22.866], [8.872, 4.1, 22.861], [0.119, 4.13, 20.904], [0.511, 9.479, 14.19], [5.526, 6.9, 17.558], [0.2, 9.404, 18.824], [8.963, 1.544, 15.366], [7.122, 4.133, 20.91], [7.124, 1.609, 21.111], [8.875, 9.351, 22.874], [0.142, 5.606, 17.552], [5.949, 2.328, 12.955], [7.122, 5.389, 22.494], [7.134, 4.322, 18.816], [3.671, 9.547, 18.707], [8.866, 8.158, 19.311], [8.878, 1.293, 22.922], [8.961, 6.796, 17.798], [1.857, 3.266, 19.351], [8.88, 5.371, 19.221], [7.286, 5.773, 17.371], [2.097, 2.34, 15.221], [3.632, 9.382, 20.915], [10.499, 8.177, 17.269], [8.875, 7.978, 21.402], [3.356, 4.277, 15.416], [2.284, 8.917, 13.213], [7.197, 9.188, 15.36], [5.88, 6.525, 14.332], [9.038, 9.435, 14.394], [9.04, 10.574, 18.49], [3.577, 2.695, 17.354], [7.319, 4.283, 13.55], [1.513, 10.044, 15.798], [3.429, 8.935, 15.338], [0.095, 7.364, 13.855], [1.755, 6.925, 17.295], [5.383, 2.9, 15.426], [7.163, 8.287, 17.287], [0.364, 0.73, 13.345], [5.291, 8.371, 15.06], [8.619, 7.534, 12.989], [7.681, 7.245, 14.789], [8.643, 0.984, 13.305], [0.862, 2.816, 13.703]]}, "run_times": ["melt and quench of 2 cells with the learned potential PET-MAD, 64 runs (164 atoms): 2,049 to 6,253 s each on 4 vCPUs (AMD EPYC, Intel Xeon).", "r²SCAN relaxation in VASP, 128 runs (164 atoms): 1,185 to 4,456 s each on 16 vCPUs (AMD EPYC, Intel Xeon).", "HSE06 single point in VASP, 4 runs (164 atoms): 1,251 to 1,996 s each on 16 vCPUs (AMD EPYC, Intel Xeon)."]}